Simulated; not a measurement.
{"formula": "K4SnCl6", "space_group": "R-3c", "property": "electric field gradients and quadrupole couplings", "method": {"name": "r²SCAN+rVV10", "program": "dft", "known_error": "In our tests on 74 crystals, 83 quadrupole couplings of various elements lay typically 10% from the measured ones, and within 25% four times in five, though small ones can be far off."}, "notes": ["The gradients are for atoms at rest. Vzz is the tensor's principal value of largest size. A coupling is the size of eQVzz/h, for the isotope's tabulated quadrupole moment Q (Stone, IAEA, INDC(NDS)-0833, 2021). A site's number counts its element's sites in the structure's order.", "Spin–orbit coupling is left out, which can move the gradients at and beside Sn. In our tests it moved some heavy elements' by next to nothing, and Bi's in Bi₂Se₃ by over half.", "The remaining notes are on the crystal's structure and ground state.", "The gap of a halide in r²SCAN+rVV10 is typically 25 to 35% too narrow, by our tests.", "With spin–orbit coupling a gap in r²SCAN+rVV10 is usually too narrow, so it needn't be nearer the real one than the gap without."], "structure": {"cell": {"a": 12.228, "c": 15.001}, "sites": [["K", "6a", 0, 0, 0.25], ["K", "18e", 0.3804, 0, 0.25], ["Sn", "6b", 0, 0, 0], ["Cl", "36f", 0.0329, 0.2007, 0.3906]], "relaxed_in": "r²SCAN+rVV10", "starting_structure": "a calculated one from the Alexandria database"}, "values": {"sites": {"K1": {"Vzz_1e21_V_per_m2": -1.09, "asymmetry": 0.0, "isotope": "39K", "quadrupole_coupling_size_MHz": 1.6, "highest_NQR_line_MHz": 0.798}, "K2": {"Vzz_1e21_V_per_m2": 0.37, "asymmetry": 0.74, "isotope": "39K", "quadrupole_coupling_size_MHz": 0.535, "highest_NQR_line_MHz": 0.291}, "Sn": {"Vzz_1e21_V_per_m2": -0.7, "asymmetry": 0.0}, "Cl": {"Vzz_1e21_V_per_m2": 4.32, "asymmetry": 0.3, "Vzz_axis": "towards a neighbouring Sn", "isotope": "35Cl", "quadrupole_coupling_size_MHz": 8.54, "highest_NQR_line_MHz": 4.33}}}, "ground_state": {"method": "r²SCAN+rVV10", "program": "dft", "energy_above_hull_meV_per_atom": 22, "magnetic_order": "none"}, "notes_on_the_results": {"notes": ["By Löwdin's projections, Cl's p orbital along the axis of Vzz holds 1.80 electrons, and the two across it 1.93 each on average. These counts move charge from anions to cations, so they compare only between sites with like neighbours, and to about 0.03 electron. In our tests an imbalance of under 0.2 electron followed the gradient poorly."]}, "run_times": {"this_property": ["r²SCAN+rVV10 single point with electric field gradients (22 atoms, 54 k-points): 8 s on 16 vCPUs (Intel Xeon).", "r²SCAN+rVV10 single point (22 atoms, 54 k-points): 21 s on 16 vCPUs (Intel Xeon).", "Together these used 7.7 vCPU-minutes."]}}